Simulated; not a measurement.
{"series": "Capture at the levels of Ge_In–N_O in bixbyite In₂O₃", "what_changes": "the charge", "about": "These values are gathered from the members' own records, and the series may have further members that aren't given here. A pair of members is compared in the methods that have both. The methods disagree on it if two put it in opposite orders, each by more than any stated margin, and it's otherwise too close to tell if one is within that margin. Signs are counted likewise. A percentage is null where the mean size is within the margin. Agreement between methods doesn't show that they're right.", "quantities": [{"quantity": "the level above the valence band, in eV", "methods_and_checks": ["DFT, in supercells of 120 to 224 sites, with the screened hybrid HSE06, r²SCAN with 1/ε∞ of exact exchange (DD-r²SCAN), the middle-range hybrid HISS and plain r²SCAN. Each has its own band edges and its own curves, along the line between the two charges' minima. A small v is a vacancy. HSE06's levels passed their lab check, missing 55 measured ones, mostly in Si, Ge and GaN, by 0.13 eV on average (10% of the gap), while HISS's and r²SCAN's failed it. HSE06's differences within a host missed by 0.14 eV, nearly their own mean size, its only three in oxides were about 0.4 eV too shallow, and no gate oxide or silicon nitride was checked."], "members": [{"member": "(+3/+2)", "note": "It lies on site 2 of In's 2 kinds (6 O at a mean 2.19 Å in the crystal). Its own record has further notes. In Ge_In–N_O(+3), N has left its site. In Ge_In–N_O(+2), N has left its site.", "HSE06": 1.58, "DD-r²SCAN": 2.14, "HISS": 2.21, "r²SCAN": 0.75}, {"member": "(+1/0)", "note": "It lies on site 1 of In's 2 kinds (6 O at a mean 2.18 Å in the crystal). +1 is never the stable charge.", "HSE06": 1.56, "DD-r²SCAN": 2.18, "HISS": 2.17, "r²SCAN": 0.91}], "agreement": {"margin": 0.03, "all methods": {"on_each_member's_sign": {"agree": 2, "disagree": 0}, "on_each_pair's_order": {"agree": 0}}, "DD-r²SCAN against HSE06": {"on_each_member's_sign": {"agree": 2, "disagree": 0}, "on_each_pair's_order": {"agree": 0, "disagree": 0}, "mean_difference": 0.59, "mean_absolute_difference_as_percent_of_the_mean_size": 37.6, "mean_absolute_difference_in_changes_between_members_as_percent_of_their_mean_size": null}, "HISS against HSE06": {"on_each_member's_sign": {"agree": 2, "disagree": 0}, "on_each_pair's_order": {"agree": 0, "disagree": 0}, "mean_difference": 0.62, "mean_absolute_difference_as_percent_of_the_mean_size": 39.5, "mean_absolute_difference_in_changes_between_members_as_percent_of_their_mean_size": null}, "r²SCAN against HSE06": {"on_each_member's_sign": {"agree": 2, "disagree": 0}, "on_each_pair's_order": {"agree": 0, "disagree": 0}, "mean_difference": -0.74, "mean_absolute_difference_as_percent_of_the_mean_size": 47.1, "mean_absolute_difference_in_changes_between_members_as_percent_of_their_mean_size": null}}}, {"quantity": "the mean of the two charges' relaxation energies, in eV", "methods_and_checks": ["DFT, in supercells of 120 to 224 sites, with the screened hybrid HSE06, r²SCAN with 1/ε∞ of exact exchange (DD-r²SCAN), the middle-range hybrid HISS and plain r²SCAN. Each has its own band edges and its own curves, along the line between the two charges' minima. A small v is a vacancy. These missed their lab check: 20 in HSE06, mostly in GaN, were too large by 0.17 eV on average (53% of their mean), as an offset and not a factor, though changes within a host were good to 28%."], "members": [{"member": "(+3/+2)", "note": "It lies on site 2 of In's 2 kinds (6 O at a mean 2.19 Å in the crystal). Its own record has further notes. In Ge_In–N_O(+3), N has left its site. In Ge_In–N_O(+2), N has left its site.", "HSE06": 1.35, "DD-r²SCAN": 1.41, "HISS": 1.47, "r²SCAN": 1.16}, {"member": "(+1/0)", "note": "It lies on site 1 of In's 2 kinds (6 O at a mean 2.18 Å in the crystal). +1 is never the stable charge.", "HSE06": 1.04, "DD-r²SCAN": 1.14, "HISS": 1.25, "r²SCAN": 0.85}], "agreement": {"margin": 0.03, "all methods": {"on_each_member's_sign": {"agree": 2, "disagree": 0}, "on_each_pair's_order": {"disagree": 0}}, "DD-r²SCAN against HSE06": {"on_each_member's_sign": {"agree": 2, "disagree": 0}, "on_each_pair's_order": {"disagree": 0}, "mean_difference": 0.08, "mean_absolute_difference_as_percent_of_the_mean_size": 6.7, "mean_absolute_difference_in_changes_between_members_as_percent_of_their_mean_size": 12.9}, "HISS against HSE06": {"on_each_member's_sign": {"agree": 2, "disagree": 0}, "on_each_pair's_order": {"disagree": 0}, "mean_difference": 0.165, "mean_absolute_difference_as_percent_of_the_mean_size": 13.8, "mean_absolute_difference_in_changes_between_members_as_percent_of_their_mean_size": 29.0}, "r²SCAN against HSE06": {"on_each_member's_sign": {"agree": 2, "disagree": 0}, "on_each_pair's_order": {"disagree": 0}, "mean_difference": -0.19, "mean_absolute_difference_as_percent_of_the_mean_size": 15.9, "mean_absolute_difference_in_changes_between_members_as_percent_of_their_mean_size": 0.0}}}, {"quantity": "the classical barrier to capturing an electron, in eV, where the level is in the gap and the curves give one under 2.5", "methods_and_checks": ["DFT, in supercells of 120 to 224 sites, with the screened hybrid HSE06, r²SCAN with 1/ε∞ of exact exchange (DD-r²SCAN), the middle-range hybrid HISS and plain r²SCAN. Each has its own band edges and its own curves, along the line between the two charges' minima. A small v is a vacancy. These missed their lab check: half of 16 in HSE06 were 0.12 to 2.3 eV where the measured activation energy is under 0.09, so a high one doesn't show that the real capture is slow."], "members": [{"member": "(+3/+2)", "note": "It lies on site 2 of In's 2 kinds (6 O at a mean 2.19 Å in the crystal). Its own record has further notes. In Ge_In–N_O(+3), N has left its site. In Ge_In–N_O(+2), N has left its site. r²SCAN's rests on an extended curve.", "HSE06": 0.02, "DD-r²SCAN": 0.0, "HISS": 0.0, "r²SCAN": 0.02}, {"member": "(+1/0)", "note": "It lies on site 1 of In's 2 kinds (6 O at a mean 2.18 Å in the crystal). +1 is never the stable charge.", "HSE06": 0.0, "DD-r²SCAN": 0.0, "HISS": 0.0, "r²SCAN": 0.01}], "agreement": {"margin": 0.03, "all methods": {"on_each_member's_sign": {"agree": 0, "disagree": 0, "too_close_to_tell": 2}, "on_each_pair's_order": {"agree": 0, "disagree": 0}}, "DD-r²SCAN against HSE06": {"on_each_member's_sign": {"agree": 0, "disagree": 0, "too_close_to_tell": 2}, "on_each_pair's_order": {"agree": 0, "disagree": 0}, "mean_difference": -0.01, "mean_absolute_difference_as_percent_of_the_mean_size": null, "mean_absolute_difference_in_changes_between_members_as_percent_of_their_mean_size": null}, "HISS against HSE06": {"on_each_member's_sign": {"agree": 0, "disagree": 0, "too_close_to_tell": 2}, "on_each_pair's_order": {"agree": 0, "disagree": 0}, "mean_difference": -0.01, "mean_absolute_difference_as_percent_of_the_mean_size": null, "mean_absolute_difference_in_changes_between_members_as_percent_of_their_mean_size": null}, "r²SCAN against HSE06": {"on_each_member's_sign": {"agree": 0, "disagree": 0, "too_close_to_tell": 2}, "on_each_pair's_order": {"agree": 0, "disagree": 0}, "mean_difference": 0.005, "mean_absolute_difference_as_percent_of_the_mean_size": null, "mean_absolute_difference_in_changes_between_members_as_percent_of_their_mean_size": null}}}, {"quantity": "the classical barrier to capturing a hole, in eV, where the level is in the gap and the curves give one under 2.5", "methods_and_checks": ["DFT, in supercells of 120 to 224 sites, with the screened hybrid HSE06, r²SCAN with 1/ε∞ of exact exchange (DD-r²SCAN), the middle-range hybrid HISS and plain r²SCAN. Each has its own band edges and its own curves, along the line between the two charges' minima. A small v is a vacancy. These missed their lab check: half of 16 in HSE06 were 0.12 to 2.3 eV where the measured activation energy is under 0.09, so a high one doesn't show that the real capture is slow."], "members": [{"member": "(+3/+2)", "note": "It lies on site 2 of In's 2 kinds (6 O at a mean 2.19 Å in the crystal). Its own record has further notes. In Ge_In–N_O(+3), N has left its site. In Ge_In–N_O(+2), N has left its site.", "HSE06": 0.01, "DD-r²SCAN": 0.09, "HISS": 0.09, "r²SCAN": 0.05}, {"member": "(+1/0)", "note": "It lies on site 1 of In's 2 kinds (6 O at a mean 2.18 Å in the crystal). +1 is never the stable charge. HISS's and r²SCAN's rest on an extended curve.", "r²SCAN": 0.01}]}]}